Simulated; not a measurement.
{"molecule": "MoCl5(NHMe)", "what": "How pentachloro(methylamido)molybdenum ionises, takes up an electron and breaks into ions, in the gas", "formula": "CH4Cl5MoN", "ligands": {"NHMe": "methylamido"}, "about": "Each species is calculated as one molecule in vacuum, in its lowest form found. Molecules are chosen to fill series, and some have never been made.", "series": ["The ions of MoCl5X, in the gas", "Ions by the loss of Cl from MoCl5X, in the gas", "Ions by the loss of X from MoCl5X, in the gas"], "method": {"program": "PySCF 2.15.1, with density fitting. Our own code converges most of its orbitals, by direct minimisation, moves the atoms, and does some of its sums in a faster order.", "structures": "Relaxed in ωB97X-D3(BJ) and def2-TZVP (def2-SVP on C and H past 12 atoms), with core potentials beyond Kr, and with diffuse s and p functions for an anion. Differences of its forces gave the harmonic vibrations. Hirshfeld's charges and spins rest on spherical, spin-restricted Hartree–Fock atoms in their ground configurations, with fractional fillings.", "search": "A neutral's shapes, conformers and spins were searched with the learned potential OrbMol-v2, and then with DFT. Each ion was relaxed in its likely spins, first in def2-SVP, from the neutral's structure, from forms that the potential proposed and, with up to 8 atoms, from stretched and bent ones. It's the lowest form that any start reached, even if its bonds changed. Other isomers weren't searched for, and may lie lower.", "energies": "Differences of single points on those structures, with all electrons and scalar relativity (X2C), in x2c-TZVPPall with diffuse s, p and d functions (on H, x2c-TZVPall with a diffuse s). Each electronic state is the lowest found in ωB97X-D3(BJ), and the other methods start from it. Open shells are unrestricted, and so is a singlet where that was found to lower it. The main method is ωB97M-V, whose VV10 term is added after convergence, and B2GP-PLYP is a double hybrid. Each species has the spin that is lowest in ωB97M-V, unless all three other functionals put another lower. PBE0, and r²SCAN more so, tend to spread a hole or an extra electron too widely, which makes such ions too stable. An anion counts only if it holds its electron, in ωB97M-V and at its own structure, since the energy of one that doesn't depends on the basis.", "shared_terms": "Every method's value includes the same spin–orbit shift, from two-component X2C with Boettger's screening, in a split-valence basis, with 30% exact and 70% non-collinear Slater exchange, whose spin part is scaled where a transition metal's spin would otherwise change. In tests that scaling itself lowered a state by up to 0.14 eV (2% of an ionisation energy), and which states had it isn't recorded. The shift can also miss much of a degenerate level's lowering, which matters most in small radicals of heavy metals. Adiabatic values and thresholds are for 0 K, with the same unscaled zero-point energies. Vertical ones have none. An affinity is positive where the anion lies below the neutral.", "neutrals_whose_search_was_refined_in_PBE0-D3(BJ)_in_dft": ["MoCl5(NHMe)", "MoCl5", "NHMe"]}, "checks_against_measurements": ["On 24 measured vertical ionisation energies of transition metals' compounds (d⁰ and d¹⁰ halides and oxides, metallocenes and two carbonyls), ωB97M-V is off by a mean of 0.22 eV (2.3%), which passes the limit of 5% that was set beforehand, as do its trends. It had no case like this one, so this counts as unchecked.", "On 23 measured adiabatic ionisation energies of transition metals' compounds (small oxides, carbonyls, Cp compounds and three monofluorides), ωB97M-V is off by a mean of 0.22 eV (2.9%), which passes the limit of 5% that was set beforehand, as do its trends. It had no case like this one, so this counts as unchecked.", "On 36 measured adiabatic electron affinities of transition metals' compounds (mostly oxides and carbonyls, with only two halides), ωB97M-V is off by a mean of 0.20 eV (9.8%), which passes the limit of 12% that was set beforehand, as do its trends. It had no case like this one, so this counts as unchecked.", "On 14 measured vertical detachment energies (two thirds of them of metal halides' closed-shell anions), ωB97M-V is off by a mean of 0.13 eV (2.7%), but that is too few to judge. It gave no value for 1 more. Its mean signed error is -2.0%, and its largest is 0.22 eV. Its differences between related molecules are 17% off, and 5 of the 5 that are clearly not zero have the right sign. The other methods' mean errors are PBE0-D3(BJ) 11.1% on 14, r²SCAN-D4 15.0% on 14, B2GP-PLYP-D3(BJ) 5.4% on 14, CCSD(T) 1.2% on 14.", "On 16 measured thresholds of dissociative ionisation (of halomethanes, three hydrides and three carbonyls), ωB97M-V is off by a mean of 0.25 eV (2.1%), which passes the limit of 3% that was set beforehand, as do its trends. It had no case like this one, so this counts as unchecked.", "Vertical affinities and the other thresholds have no check of their own."], "check_of_the_search": "120 of these molecules, of up to 25 atoms, were drawn at random and calculated again from other starts, with twice the search. Of 63 main-group ones, 59 kept their ionisation energies and adiabatic affinity within 0.05 eV (about 0.5% of an ionisation energy), and in 1 a value changed by over 0.2 eV or only one search found the ion. Of 57 with a transition metal, 54 kept their ionisation energies and adiabatic affinity within 0.05 eV (about 0.5% of an ionisation energy), and in none a value changed by over 0.2 eV or only one search found the ion.", "check_in_a_second_code": "Psi4 1.11 repeated ωB97M-V's single points for 56 small molecules drawn at random, from its own first guess and with no search for the electronic state. Of 99 adiabatic ionisation energies and affinities, 88 agree within 0.02 eV (about 0.2% of an ionisation energy, or 1% of an affinity), and 9 differ by over 0.1 eV. In 8 of those Psi4's total energies are the higher, as they would be if it stopped in a higher state. The median difference is 0.3 meV. ", "doubts": ["Some of these results are doubtful; see the notes after them."], "ionisation": {"vertical_ionisation_energy": {"eV": {"ωB97M-V": 10.07, "PBE0-D3(BJ)": 9.76, "r²SCAN-D4": 9.54, "B2GP-PLYP-D3(BJ)": 10.39}, "agreement": "They agree on its sign, and span 0.85 eV (8% of ωB97M-V's).", "of_which_eV": {"spin–orbit": 0.0}}, "adiabatic_ionisation_energy": {"eV": {"ωB97M-V": 8.97, "PBE0-D3(BJ)": 8.82, "r²SCAN-D4": 8.72, "B2GP-PLYP-D3(BJ)": 8.99}, "agreement": "They agree on its sign, and span 0.27 eV (3% of ωB97M-V's).", "of_which_eV": {"zero-point": -0.03, "spin–orbit": 0.0}}, "the_ion's_relaxation_from_the_neutral's_structure_in_ωB97M-V_eV": -1.06, "the_orbital_that_is_emptied_in_ωB97M-V": {"percent_on": {"N 2p": 43, "Cl 3p": 38, "Mo 4d": 10, "H 1s": 6}, "rms_radius_Å": 2.1, "without_that_electron_it_is_a": "doublet"}}, "attachment": {"vertical_electron_affinity": {"eV": {"ωB97M-V": 4.28, "PBE0-D3(BJ)": 3.95, "r²SCAN-D4": 3.61, "B2GP-PLYP-D3(BJ)": 3.28}, "agreement": "They agree on its sign, and span 1.00 eV (23% of ωB97M-V's).", "of_which_eV": {"spin–orbit": 0.02}}, "adiabatic_electron_affinity": {"eV": {"ωB97M-V": 4.59, "PBE0-D3(BJ)": 4.24, "r²SCAN-D4": 3.97, "B2GP-PLYP-D3(BJ)": 3.53}, "agreement": "They agree on its sign, and span 1.06 eV (23% of ωB97M-V's).", "of_which_eV": {"zero-point": 0.02, "spin–orbit": 0.01}}, "anion's_vertical_detachment_energy": {"eV": {"ωB97M-V": 4.76, "PBE0-D3(BJ)": 4.38, "r²SCAN-D4": 4.0, "B2GP-PLYP-D3(BJ)": 3.6}, "agreement": "They agree on its sign, and span 1.16 eV (24% of ωB97M-V's).", "of_which_eV": {"spin–orbit": 0.01}}, "the_ion's_relaxation_from_the_neutral's_structure_in_ωB97M-V_eV": -0.29, "the_extra_electron's_orbital_in_the_relaxed_anion_in_ωB97M-V": {"percent_on": {"Mo 4d": 64, "Cl 3p": 30}, "rms_radius_Å": 1.7, "without_that_electron_it_is_a": "singlet"}}, "breaking": {"a_threshold_is": "The least energy that an electron has to bring, for two parts at rest in their lowest forms. An ion can appear later than that, since no barrier or rate of breaking is calculated, and attachment happens only at the molecule's resonances, which aren't calculated either. A negative threshold means that the step gives out energy. To break a bond into neutrals or an ion pair, an electron usually has to excite the molecule first, which can take several eV more than the energy given. Only the breaks that are listed were calculated, and another, such as one within a ligand or the loss of H2 or HX, may need less.", "breaks": [{"parts": [{"species": "MoCl4(NHMe)", "name": "tetrachloro(methylamido)molybdenum", "spins": {"MoCl4(NHMe)": "doublet", "MoCl4(NHMe)⁺": "singlet", "MoCl4(NHMe)⁻": "triplet"}, "in_ωB97M-V_eV": {"adiabatic ionisation energy": 8.92, "adiabatic electron affinity": 3.86}}, {"species": "Cl", "name": "chlorine atom", "spins": {"Cl": "doublet", "Cl⁺": "triplet", "Cl⁻": "singlet"}, "in_ωB97M-V_eV": {"adiabatic ionisation energy": 12.99, "adiabatic electron affinity": 3.59}}], "thresholds": [{"bond dissociation energy at 0 K": "MoCl5(NHMe) → MoCl4(NHMe) + Cl", "eV": {"ωB97M-V": 1.0, "PBE0-D3(BJ)": 1.29, "r²SCAN-D4": 1.64, "B2GP-PLYP-D3(BJ)": 1.66}, "agreement": "They agree on its sign, and span 0.66 eV (66% of ωB97M-V's).", "of_which_eV": {"zero-point": -0.03, "spin–orbit": -0.04}}, {"dissociative ionisation": "e⁻ + MoCl5(NHMe) → MoCl4(NHMe)⁺ + Cl + 2 e⁻", "eV": {"ωB97M-V": 9.92, "PBE0-D3(BJ)": 9.97, "r²SCAN-D4": 10.07, "B2GP-PLYP-D3(BJ)": 9.99}, "agreement": "They agree on its sign, and span 0.15 eV (2% of ωB97M-V's).", "of_which_eV": {"zero-point": -0.02, "spin–orbit": -0.04}, "dissociation_energy_of_MoCl5(NHMe)⁺_into_these_in_ωB97M-V_eV": 0.94}, {"dissociative ionisation": "e⁻ + MoCl5(NHMe) → MoCl4(NHMe) + Cl⁺ + 2 e⁻", "eV": {"ωB97M-V": 13.98, "PBE0-D3(BJ)": 14.27, "r²SCAN-D4": 14.66, "B2GP-PLYP-D3(BJ)": 14.55}, "agreement": "They agree on its sign, and span 0.68 eV (5% of ωB97M-V's).", "of_which_eV": {"zero-point": -0.03, "spin–orbit": -0.02}, "dissociation_energy_of_MoCl5(NHMe)⁺_into_these_in_ωB97M-V_eV": 5.01}, {"dissociative attachment": "e⁻ + MoCl5(NHMe) → MoCl4(NHMe)⁻ + Cl", "eV": {"ωB97M-V": -2.86, "PBE0-D3(BJ)": -2.29, "r²SCAN-D4": -1.73, "B2GP-PLYP-D3(BJ)": -1.82}, "agreement": "They agree on its sign, and span 1.13 eV (40% of ωB97M-V's).", "of_which_eV": {"zero-point": -0.06, "spin–orbit": -0.04}, "dissociation_energy_of_MoCl5(NHMe)⁻_into_these_in_ωB97M-V_eV": 1.73}, {"dissociative attachment": "e⁻ + MoCl5(NHMe) → MoCl4(NHMe) + Cl⁻", "eV": {"ωB97M-V": -2.59, "PBE0-D3(BJ)": -2.23, "r²SCAN-D4": -1.94, "B2GP-PLYP-D3(BJ)": -1.85}, "agreement": "They agree on its sign, and span 0.74 eV (29% of ωB97M-V's).", "of_which_eV": {"zero-point": -0.03, "spin–orbit": 0.0}, "dissociation_energy_of_MoCl5(NHMe)⁻_into_these_in_ωB97M-V_eV": 2.0}, {"ion pair": "e⁻ + MoCl5(NHMe) → MoCl4(NHMe)⁺ + Cl⁻ + e⁻", "eV": {"ωB97M-V": 6.33, "PBE0-D3(BJ)": 6.45, "r²SCAN-D4": 6.5, "B2GP-PLYP-D3(BJ)": 6.48}, "agreement": "They agree on its sign, and span 0.17 eV (3% of ωB97M-V's).", "of_which_eV": {"zero-point": -0.02, "spin–orbit": 0.0}}]}, {"parts": [{"species": "MoCl5", "name": "molybdenum pentachloride", "spins": {"MoCl5": "doublet", "MoCl5⁺": "singlet", "MoCl5⁻": "triplet"}, "in_ωB97M-V_eV": {"adiabatic ionisation energy": 9.47, "adiabatic electron affinity": 4.39}}, {"species": "NHMe", "name": "methylaminyl radical", "spins": {"NHMe": "doublet", "NHMe⁺": "singlet", "NHMe⁻": "singlet"}, "in_ωB97M-V_eV": {"adiabatic ionisation energy, to NHMe⁺ (rearranged)": 5.94, "adiabatic electron affinity": 0.39}, "notes": ["NHMe⁺ has 1 stretched or broken C–H bond (2.00 Å) and 1 new N–H contact at a bonding distance (1.02 Å).", "In the search's def2-SVP, the lowest form with the neutral's bonds is a triplet 3.9 eV higher, which may not be a minimum."]}], "thresholds": [{"bond dissociation energy at 0 K": "MoCl5(NHMe) → MoCl5 + NHMe", "eV": {"ωB97M-V": 1.21, "PBE0-D3(BJ)": 1.4, "r²SCAN-D4": 1.6, "B2GP-PLYP-D3(BJ)": 1.9}, "agreement": "They agree on its sign, and span 0.69 eV (57% of ωB97M-V's).", "of_which_eV": {"zero-point": -0.15, "spin–orbit": -0.02}}, {"dissociative ionisation": "e⁻ + MoCl5(NHMe) → MoCl5⁺ + NHMe + 2 e⁻", "eV": {"ωB97M-V": 10.67, "PBE0-D3(BJ)": 10.57, "r²SCAN-D4": 10.48, "B2GP-PLYP-D3(BJ)": 10.78}, "agreement": "They agree on its sign, and span 0.30 eV (3% of ωB97M-V's).", "of_which_eV": {"zero-point": -0.14, "spin–orbit": 0.0}, "dissociation_energy_of_MoCl5(NHMe)⁺_into_these_in_ωB97M-V_eV": 1.7}, {"dissociative ionisation": "e⁻ + MoCl5(NHMe) → MoCl5 + NHMe⁺ (rearranged) + 2 e⁻", "eV": {"ωB97M-V": 7.15, "PBE0-D3(BJ)": 7.5, "r²SCAN-D4": 7.79, "B2GP-PLYP-D3(BJ)": 7.86}, "agreement": "They agree on its sign, and span 0.71 eV (10% of ωB97M-V's).", "of_which_eV": {"zero-point": -0.01, "spin–orbit": -0.02}, "dissociation_energy_of_MoCl5(NHMe)⁺_into_these_in_ωB97M-V_eV": -1.82}, {"dissociative attachment": "e⁻ + MoCl5(NHMe) → MoCl5⁻ + NHMe", "eV": {"ωB97M-V": -3.19, "PBE0-D3(BJ)": -2.7, "r²SCAN-D4": -2.29, "B2GP-PLYP-D3(BJ)": -2.08}, "agreement": "They agree on its sign, and span 1.11 eV (35% of ωB97M-V's).", "of_which_eV": {"zero-point": -0.17, "spin–orbit": 0.0}, "dissociation_energy_of_MoCl5(NHMe)⁻_into_these_in_ωB97M-V_eV": 1.41}, {"dissociative attachment": "e⁻ + MoCl5(NHMe) → MoCl5 + NHMe⁻", "eV": {"ωB97M-V": 0.82, "PBE0-D3(BJ)": 1.13, "r²SCAN-D4": 1.35, "B2GP-PLYP-D3(BJ)": 1.54}, "agreement": "They agree on its sign, and span 0.72 eV (88% of ωB97M-V's).", "of_which_eV": {"zero-point": -0.21, "spin–orbit": -0.02}, "dissociation_energy_of_MoCl5(NHMe)⁻_into_these_in_ωB97M-V_eV": 5.41}, {"ion pair": "e⁻ + MoCl5(NHMe) → MoCl5⁻ + NHMe⁺ (rearranged) + e⁻", "eV": {"ωB97M-V": 2.76, "PBE0-D3(BJ)": 3.4, "r²SCAN-D4": 3.91, "B2GP-PLYP-D3(BJ)": 3.88}, "agreement": "They agree on its sign, and span 1.15 eV (42% of ωB97M-V's).", "of_which_eV": {"zero-point": -0.03, "spin–orbit": 0.0}}]}], "notes": ["In ωB97M-V the lowest dissociative ionisation here is e⁻ + MoCl5(NHMe) → MoCl5 + NHMe⁺ (rearranged) + 2 e⁻, at 7.15 eV. It's the lowest in the other methods too.", "Of the thresholds given, the lowest whose ion keeps its own bonds is e⁻ + MoCl5(NHMe) → MoCl4(NHMe)⁺ + Cl + 2 e⁻, at 9.92 eV.", "In ωB97M-V the form found of MoCl5(NHMe)⁺ lies 1.82 eV above MoCl5 and NHMe⁺ (rearranged), so it's at best metastable, and a loose complex of those would be lower.", "In ωB97M-V the lowest dissociative attachment here is e⁻ + MoCl5(NHMe) → MoCl5⁻ + NHMe, at -3.19 eV. It's the lowest in the other methods too."]}, "structures": [{"species": "MoCl5(NHMe)", "spin": "singlet", "in_ωB97X-D3(BJ)": {"parts": [{"part": "Mo", "count": 1, "Hirshfeld_charge_e": 0.73}, {"part": "Cl", "count": 2, "distances_Å": {"Mo–Cl": 2.287}, "Hirshfeld_charge_e": -0.17}, {"part": "Cl", "count": 1, "distances_Å": {"Mo–Cl": 2.281}, "Hirshfeld_charge_e": -0.14}, {"part": "Cl", "count": 1, "distances_Å": {"Mo–Cl": 2.318}, "Hirshfeld_charge_e": -0.19}, {"part": "Cl", "count": 1, "distances_Å": {"Mo–Cl": 2.266}, "Hirshfeld_charge_e": -0.11}, {"part": "NHMe", "count": 1, "distances_Å": {"Mo–N": 1.917}, "Hirshfeld_charge_e": 0.06}], "angles_degrees": {"Cl–Mo–Cl": [83, 88, 89, 91, 93, 96, 167, 171], "Cl–Mo–N": [84, 85, 87, 102, 170]}, "zero_point_energy_eV": 1.685, "atoms_Å": "Mo 0.000 0.000 0.000; Cl -1.560 0.330 -1.639; Cl -1.253 -1.456 1.230; Cl -0.988 1.869 0.950; Cl 0.780 -1.767 -1.217; Cl 1.615 1.292 -0.925; C 2.107 0.922 2.055; N 1.150 -0.030 1.534; H 2.883 1.120 1.316; H 1.581 1.864 2.258; H 2.549 0.548 2.978; H 0.828 -0.656 2.263"}}, {"species": "MoCl5(NHMe)⁺", "spin": "doublet", "⟨S²⟩_in_ωB97M-V": 0.76, "starts_relaxed": {"by the learned potential": 19, "by DFT": 3}, "in_ωB97X-D3(BJ)": {"parts": [{"part": "Mo", "count": 1, "Hirshfeld_charge_e": 0.77, "Hirshfeld_spin": -0.02}, {"part": "Cl", "count": 4, "distances_Å": {"Mo–Cl": 2.241}, "Hirshfeld_charge_e": -0.04, "Hirshfeld_spin": 0.04}, {"part": "Cl", "count": 1, "distances_Å": {"Mo–Cl": 2.17}, "Hirshfeld_charge_e": 0.05, "Hirshfeld_spin": -0.02}, {"part": "NHMe", "count": 1, "distances_Å": {"Mo–N": 2.223}, "Hirshfeld_charge_e": 0.29, "Hirshfeld_spin": 0.94}], "angles_degrees": {"Cl–Mo–Cl": [88, 89, 99, 162], "Cl–Mo–N": [80, 82, 179]}, "zero_point_energy_eV": 1.655, "atoms_Å": "Mo 0.000 0.000 0.000; Cl -0.131 -0.568 2.164; Cl -0.548 0.480 -2.113; Cl 2.144 0.302 -0.135; Cl -0.600 2.080 0.575; Cl -0.078 -2.173 -0.519; C -3.120 -0.978 -0.665; N -2.198 -0.284 0.175; H -2.628 -1.397 -1.539; H -3.921 -0.290 -0.967; H -3.602 -1.776 -0.082; H -2.646 0.138 0.988"}}, {"species": "MoCl5(NHMe)⁻", "spin": "doublet", "⟨S²⟩_in_ωB97M-V": 0.78, "starts_relaxed": {"by the learned potential": 19, "by DFT": 3}, "in_ωB97X-D3(BJ)": {"parts": [{"part": "Mo", "count": 1, "Hirshfeld_charge_e": 0.63, "Hirshfeld_spin": 0.9}, {"part": "Cl", "count": 1, "distances_Å": {"Mo–Cl": 2.39}, "Hirshfeld_charge_e": -0.37, "Hirshfeld_spin": 0.07}, {"part": "Cl", "count": 1, "distances_Å": {"Mo–Cl": 2.354}, "Hirshfeld_charge_e": -0.3, "Hirshfeld_spin": 0.04}, {"part": "Cl", "count": 1, "distances_Å": {"Mo–Cl": 2.351}, "Hirshfeld_charge_e": -0.28, "Hirshfeld_spin": 0.0}, {"part": "Cl", "count": 1, "distances_Å": {"Mo–Cl": 2.33}, "Hirshfeld_charge_e": -0.29, "Hirshfeld_spin": 0.01}, {"part": "Cl", "count": 1, "distances_Å": {"Mo–Cl": 2.338}, "Hirshfeld_charge_e": -0.27, "Hirshfeld_spin": 0.06}, {"part": "NHMe", "count": 1, "distances_Å": {"Mo–N": 1.905}, "Hirshfeld_charge_e": -0.11, "Hirshfeld_spin": -0.08}], "angles_degrees": {"Cl–Mo–Cl": [85, 88, 89, 90, 94, 174, 175], "Cl–Mo–N": [85, 87, 91, 98, 170]}, "zero_point_energy_eV": 1.661, "atoms_Å": "Mo 0.000 0.000 0.000; Cl -1.650 0.228 -1.715; Cl -1.447 -1.399 1.222; Cl -0.929 1.973 0.879; Cl 0.852 -1.881 -1.080; Cl 1.604 1.260 -1.143; C 1.972 0.942 2.112; N 1.090 -0.060 1.562; H 2.563 1.392 1.315; H 1.373 1.737 2.576; H 2.634 0.503 2.865; H 0.814 -0.758 2.244"}}], "notes_on_the_results": {"doubts": ["ωB97M-V lies 0.64 eV outside the other functionals' range for e⁻ + MoCl5(NHMe) → MoCl5⁻ + NHMe⁺ (rearranged) + e⁻ (and over 0.3 eV for the vertical electron affinity, the adiabatic electron affinity, the anion's vertical detachment energy and 5 more thresholds), so the main value is unsure. In smaller compounds of transition metals where it did so, CCSD(T) usually lay towards the others.", "In the reference determinant of B2GP-PLYP-D3(BJ), MoCl5(NHMe)⁻ is a mixture of spins (⟨S²⟩ is 1.20, against 0.75 for a pure doublet), which makes B2GP-PLYP-D3(BJ) less sure.", "In the reference determinant of B2GP-PLYP-D3(BJ), MoCl5(NHMe)⁺ at the neutral's structure is a mixture of spins (⟨S²⟩ is 1.14, against 0.75 for a pure doublet), which makes B2GP-PLYP-D3(BJ) less sure.", "In the reference determinant of B2GP-PLYP-D3(BJ), MoCl5(NHMe)⁻ at the neutral's structure is a mixture of spins (⟨S²⟩ is 1.14, against 0.75 for a pure doublet), which makes B2GP-PLYP-D3(BJ) less sure."]}, "run_times": ["ωB97X-D3(BJ) relaxations of a neutral species, with its vibrations, and its single points in four functionals and with spin–orbit coupling, and its ions at that structure, its Hartree–Fock orbitals and its dipole in small fields, in PySCF, 3 runs (6 to 12 atoms): 1,375 to 3,591 s each on 8 vCPUs (AMD EPYC, Intel Xeon).", "search over the ions' shapes, conformers and spins, with the learned potential OrbMol-v2, 4 runs (6 to 12 atoms): 33 to 73 s each on 4 vCPUs (AMD EPYC).", "ωB97X-D3(BJ) relaxations of a cation, with its vibrations, and its single points in four functionals and with spin–orbit coupling, in PySCF, 3 runs (6 to 12 atoms): 2,160 to 4,483 s each on 8 vCPUs (AMD EPYC, Intel Xeon).", "ωB97X-D3(BJ) relaxations of an anion, with its vibrations, and its single points in four functionals and with spin–orbit coupling, in PySCF, 3 runs (6 to 12 atoms): 1,969 to 5,443 s each on 8 vCPUs (AMD EPYC).", "search over shapes, conformers and spins, with the learned potential OrbMol-v2 (11 atoms): 38 s on 4 vCPUs (AMD EPYC).", "ωB97X-D3(BJ) relaxations of a neutral species, with its vibrations, and its single points in four functionals and with spin–orbit coupling, and its ions at that structure, its Hartree–Fock orbitals and its dipole in small fields, in PySCF, 2 runs (1 to 6 atoms): 20 to 126 s each on 4 vCPUs (AMD EPYC).", "ωB97X-D3(BJ) relaxations of a cation, with its vibrations, and its single points in four functionals and with spin–orbit coupling, in PySCF, 2 runs (1 to 6 atoms): 14 to 101 s each on 4 vCPUs (AMD EPYC).", "ωB97X-D3(BJ) relaxations of an anion, with its vibrations, and its single points in four functionals and with spin–orbit coupling, in PySCF, 2 runs (1 to 6 atoms): 13 to 78 s each on 4 vCPUs (AMD EPYC)."]}